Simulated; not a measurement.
{"formula": "BaCaGeS4", "space_group": "P2_1/m", "property": "band gap", "method": {"name": "HSE06, without phonons or spin–orbit coupling, but for the values that name the coupling", "program": "dft", "known_error": "In our tests on 150 semiconductors to which it gave 1 to 4 eV, HSE06 missed the measured gap by 0.3 eV on average, and was up to about 1 eV too narrow in ionic ones."}, "notes": ["Coordinates of k are in the reciprocal axes of the conventional cell."], "values": {"band_gap_eV": 3.44, "gap_type": "indirect", "valence_top_at": "Γ", "conduction_bottom_at": "zone-boundary point k = (0.5, 0, 0)", "least_direct_gap_eV": 3.64, "least_direct_gap_at": "zone-boundary point k = (0.5, 0, 0)", "band_gap_with_spin_orbit_eV": 3.44}, "structure": {"cell": {"a": 6.6, "b": 6.697, "c": 8.36, "beta": 107.79}, "sites": [["Ba", "2e", 0.2382, 0.25, 0.4342], ["Ca", "2e", 0.27, 0.25, 0.9452], ["Ge", "2e", 0.7217, 0.25, 0.8179], ["S", "2e", 0.9109, 0.25, 0.64], ["S", "2e", 0.9233, 0.25, 0.0789], ["S", "4f", 0.5004, 0.0051, 0.2319]], "relaxed_in": "r²SCAN+rVV10", "starting_structure": "a calculated one, made by putting other elements into a structure from the Materials Project or the Crystallography Open Database and relaxing it with the learned potential PET-OMat"}, "ground_state": {"method": "r²SCAN+rVV10", "program": "dft", "energy_above_hull_meV_per_atom": 11, "band_gap_eV": 2.81, "magnetic_order": "none"}, "notes_on_the_results": {"notes": ["Spin–orbit coupling doesn't change the gap in r²SCAN on this structure, and so is taken not to change HSE06's."]}, "run_times": {"this_property": ["HSE06 single point with band energies (14 atoms, 24 k-points, bands at 4 k-points): 22 s on 16 vCPUs (AMD EPYC).", "r²SCAN single point (14 atoms, 24 k-points): 12 s on 4 vCPUs (AMD EPYC).", "r²SCAN single point (14 atoms, 120 k-points): 11 s on 16 vCPUs (AMD EPYC).", "r²SCAN single point with band energies (14 atoms, 24 k-points, bands at 87 k-points): 19 s on 16 vCPUs (AMD EPYC).", "r²SCAN single point with band energies, 2 runs (14 atoms, 24 k-points): 15 s (bands at 11 k-points) and 23 s (bands at 38 k-points) on 4 vCPUs (AMD EPYC).", "r²SCAN+SOC single point with band energies (14 atoms, 24 k-points, with a search for the band edges over many further k-points): 19 s on 16 vCPUs (AMD EPYC).", "Together these used 22 vCPU-minutes.", "Of these, the runs added for a study of the band edges with spin–orbit coupling (methods run: r²SCAN, r²SCAN+SOC) used 16 vCPU-minutes.", "A calculation may also rest on runs that weren't added for it."]}}